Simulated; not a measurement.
{"formula": "C19H17NS", "space_group": "P-1", "property": "electric field gradients and quadrupole couplings", "method": {"name": "r²SCAN+rVV10", "program": "dft", "known_error": "In our tests on 74 crystals, 83 quadrupole couplings of various elements lay typically 10% from the measured ones, and within 25% four times in five, though small ones can be far off."}, "notes": ["The gradients are for atoms at rest. Vzz is the tensor's principal value of largest size. A coupling is the size of eQVzz/h, for the isotope's tabulated quadrupole moment Q (Stone, IAEA, INDC(NDS)-0833, 2021). A site's number counts its element's sites in the structure's order.", "Our tests had no ²H, and no ¹⁴N in a molecule. Where water or a CH₃, NH₃ or NH₄ group turns, a measured coupling is an average, and can be far smaller.", "The remaining notes are on the crystal's structure and ground state.", "In a crystal of molecules, the gap in r²SCAN+rVV10 was typically 35 to 45% narrower than by G₀W₀ in our tests."], "caution": "Some of these results are doubtful; see the notes after them.", "values": {"sites": {"C1": {"Vzz_1e21_V_per_m2": 2.84, "asymmetry": 0.13}, "C2": {"Vzz_1e21_V_per_m2": 3.06, "asymmetry": 0.1}, "C3": {"Vzz_1e21_V_per_m2": 3.16, "asymmetry": 0.04}, "C4": {"Vzz_1e21_V_per_m2": 2.91, "asymmetry": 0.08}, "C5": {"Vzz_1e21_V_per_m2": 2.29, "asymmetry": 0.81}, "C6": {"Vzz_1e21_V_per_m2": 2.03, "asymmetry": 0.1}, "C7": {"Vzz_1e21_V_per_m2": 2.98, "asymmetry": 0.16}, "C8": {"Vzz_1e21_V_per_m2": 2.39, "asymmetry": 0.7}, "C9": {"Vzz_1e21_V_per_m2": 2.94, "asymmetry": 0.12}, "C10": {"Vzz_1e21_V_per_m2": 3.04, "asymmetry": 0.13}, "C11": {"Vzz_1e21_V_per_m2": 2.87, "asymmetry": 0.12}, "C12": {"Vzz_1e21_V_per_m2": 3.03, "asymmetry": 0.51}, "C13": {"Vzz_1e21_V_per_m2": -1.05, "asymmetry": 0.84}, "C14": {"Vzz_1e21_V_per_m2": 3.51, "asymmetry": 0.28}, "C15": {"Vzz_1e21_V_per_m2": 3.2, "asymmetry": 0.03}, "C16": {"Vzz_1e21_V_per_m2": 2.94, "asymmetry": 0.09}, "C17": {"Vzz_1e21_V_per_m2": 2.65, "asymmetry": 0.18}, "C18": {"Vzz_1e21_V_per_m2": 3.04, "asymmetry": 0.52}, "C19": {"Vzz_1e21_V_per_m2": 3.09, "asymmetry": 0.12}, "H1": {"Vzz_1e21_V_per_m2": 2.85, "asymmetry": 0.06, "isotope": "2H", "quadrupole_coupling_size_MHz": 0.197, "highest_NQR_line_MHz": 0.151}, "H2": {"Vzz_1e21_V_per_m2": 2.13, "asymmetry": 0.17, "isotope": "2H", "quadrupole_coupling_size_MHz": 0.147, "highest_NQR_line_MHz": 0.117}, "H3": {"Vzz_1e21_V_per_m2": 2.89, "asymmetry": 0.06, "isotope": "2H", "quadrupole_coupling_size_MHz": 0.2, "highest_NQR_line_MHz": 0.153}, "H4": {"Vzz_1e21_V_per_m2": 2.83, "asymmetry": 0.07, "isotope": "2H", "quadrupole_coupling_size_MHz": 0.196, "highest_NQR_line_MHz": 0.15}, "H5": {"Vzz_1e21_V_per_m2": 2.85, "asymmetry": 0.06, "isotope": "2H", "quadrupole_coupling_size_MHz": 0.197, "highest_NQR_line_MHz": 0.15}, "H6": {"Vzz_1e21_V_per_m2": 2.85, "asymmetry": 0.06, "isotope": "2H", "quadrupole_coupling_size_MHz": 0.197, "highest_NQR_line_MHz": 0.15}, "H7": {"Vzz_1e21_V_per_m2": 2.82, "asymmetry": 0.06, "isotope": "2H", "quadrupole_coupling_size_MHz": 0.195, "highest_NQR_line_MHz": 0.149}, "H8": {"Vzz_1e21_V_per_m2": 2.79, "asymmetry": 0.07, "isotope": "2H", "quadrupole_coupling_size_MHz": 0.193, "highest_NQR_line_MHz": 0.148}, "H9": {"Vzz_1e21_V_per_m2": 2.64, "asymmetry": 0.04, "isotope": "2H", "quadrupole_coupling_size_MHz": 0.182, "highest_NQR_line_MHz": 0.139}, "H10": {"Vzz_1e21_V_per_m2": 2.87, "asymmetry": 0.04, "isotope": "2H", "quadrupole_coupling_size_MHz": 0.198, "highest_NQR_line_MHz": 0.151}, "H11": {"Vzz_1e21_V_per_m2": 2.9, "asymmetry": 0.08, "isotope": "2H", "quadrupole_coupling_size_MHz": 0.201, "highest_NQR_line_MHz": 0.154}, "H12": {"Vzz_1e21_V_per_m2": 2.86, "asymmetry": 0.05, "isotope": "2H", "quadrupole_coupling_size_MHz": 0.197, "highest_NQR_line_MHz": 0.151}, "H13": {"Vzz_1e21_V_per_m2": 2.69, "asymmetry": 0.02, "isotope": "2H", "quadrupole_coupling_size_MHz": 0.186, "highest_NQR_line_MHz": 0.141}, "H14": {"Vzz_1e21_V_per_m2": 2.89, "asymmetry": 0.07, "isotope": "2H", "quadrupole_coupling_size_MHz": 0.2, "highest_NQR_line_MHz": 0.153}, "H15": {"Vzz_1e21_V_per_m2": 2.86, "asymmetry": 0.07, "isotope": "2H", "quadrupole_coupling_size_MHz": 0.197, "highest_NQR_line_MHz": 0.151}, "H16": {"Vzz_1e21_V_per_m2": 2.84, "asymmetry": 0.07, "isotope": "2H", "quadrupole_coupling_size_MHz": 0.196, "highest_NQR_line_MHz": 0.15}, "H17": {"Vzz_1e21_V_per_m2": 2.79, "asymmetry": 0.07, "isotope": "2H", "quadrupole_coupling_size_MHz": 0.193, "highest_NQR_line_MHz": 0.148}, "N": {"Vzz_1e21_V_per_m2": -9.91, "asymmetry": 0.33, "Vzz_axis": "at 58° to its shortest bond (to C)", "isotope": "14N", "quadrupole_coupling_size_MHz": 4.9, "highest_NQR_line_MHz": 4.08}, "S": {"Vzz_1e21_V_per_m2": -25.4, "asymmetry": 0.63, "isotope": "33S", "quadrupole_coupling_size_MHz": 42.6, "highest_NQR_line_MHz": 22.7}}}, "structure": {"cell": {"a": 7.111, "b": 10.383, "c": 10.834, "alpha": 110.22, "beta": 92.97, "gamma": 105.72}, "sites": [["C", "2i", 0.0204, 0.4908, 0.1639], ["C", "2i", 0.0372, 0.3697, 0.0635], ["C", "2i", 0.0919, 0.7661, 0.9579], ["C", "2i", 0.1211, 0.163, 0.7145], ["C", "2i", 0.1223, 0.5218, 0.7532], ["C", "2i", 0.144, 0.384, 0.6508], ["C", "2i", 0.2034, 0.0957, 0.7843], ["C", "2i", 0.2202, 0.3033, 0.7267], ["C", "2i", 0.2326, 0.267, 0.3124], ["C", "2i", 0.2326, 0.7798, 0.8753], ["C", "2i", 0.2466, 0.6588, 0.7726], ["C", "2i", 0.2589, 0.153, 0.2081], ["C", "2i", 0.2888, 0.4184, 0.5564], ["C", "2i", 0.3044, 0.2903, 0.4431], ["C", "2i", 0.3846, 0.1677, 0.8677], ["C", "2i", 0.3965, 0.1938, 0.4612], ["C", "2i", 0.4022, 0.3757, 0.8121], ["C", "2i", 0.414, 0.0823, 0.3503], ["C", "2i", 0.4837, 0.3087, 0.8818], ["H", "2i", 0.0216, 0.8939, 0.3491], ["H", "2i", 0.0625, 0.8198, 0.5404], ["H", "2i", 0.0851, 0.8599, 0.0399], ["H", "2i", 0.1166, 0.5971, 0.1772], ["H", "2i", 0.1483, 0.3811, -0.0002], ["H", "2i", 0.1243, -0.0139, 0.7736], ["H", "2i", 0.1591, 0.3381, 0.2921], ["H", "2i", 0.2067, 0.1357, 0.1057], ["H", "2i", 0.2431, 0.4904, 0.5163], ["H", "2i", 0.3352, 0.8845, 0.8906], ["H", "2i", 0.357, 0.6732, 0.7095], ["H", "2i", 0.3757, 0.6339, 0.0519], ["H", "2i", 0.4357, 0.4774, 0.6166], ["H", "2i", 0.4515, 0.115, 0.9198], ["H", "2i", 0.4578, 0.2064, 0.5598], ["H", "2i", 0.4807, 0.4861, 0.8251], ["H", "2i", 0.4866, 0.0067, 0.3624], ["N", "2i", 0.3482, 0.0612, 0.225], ["S", "2i", 0.107, 0.7126, 0.4465]], "relaxed_in": "r²SCAN+rVV10", "starting_structure": "a measured one from the Crystallography Open Database"}, "ground_state": {"method": "r²SCAN+rVV10", "program": "dft", "energy_above_hull_meV_per_atom": 174, "magnetic_order": "none"}, "notes_on_the_results": {"notes": ["By Löwdin's projections, N's p orbital along the axis of Vzz holds 1.62 electrons, and the two across it 1.14 each on average. These counts move charge from anions to cations, so they compare only between sites with like neighbours, and to about 0.03 electron. In our tests such counts followed large changes of a gradient, but not always those of about 10%.", "Where the asymmetry is near 1, Vzz's sign and axis say little.", "The remaining notes are on the crystal's structure and ground state.", "Its volume ends 6% smaller than in the measured structure from which it began. The calculation leaves out thermal and zero-point expansion."]}, "run_times": {"this_property": ["r²SCAN+rVV10 single point with electric field gradients (76 atoms, 60 k-points): 31 s on 16 vCPUs (Intel Xeon).", "r²SCAN+rVV10 single point (76 atoms, 60 k-points): 62 s on 16 vCPUs (Intel Xeon).", "Together these used 25 vCPU-minutes."]}}